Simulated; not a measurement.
{"formula": "BiMg2O2(AsO4)", "space_group": "Cmcm", "property": "Seebeck coefficient against doping and temperature", "of": {"carriers": "electrons"}, "method": {"name": "Boltzmann equation at a constant relaxation time, on HSE06's bands with spin–orbit coupling, as our own script fitted them to its levels and r²SCAN's", "program": "The DFT code and BoltzTraP2 26.3.1", "known_error": "In our only tests with gaps over 1 eV in r²SCAN, on three oxides and TiCoSb, whose gaps reach 2.2 eV, it fell short of all 14 measured coefficients, typically by a third."}, "notes": ["BoltzTraP2 interpolated the bands from 257 k-points that symmetry leaves distinct, and misses further points near the edges by about 3 meV.", "Each mass is that of one parabolic band with as many electrons and the same conductivity or Seebeck coefficient.", "While one sign of carrier conducts, the coefficient depends on how the relaxation time changes with energy, and not on its length. The second set of values has scattering in proportion to the density of states, which in doped crystals missed measurements by more, nearly always falling short, and sometimes had the wrong sign.", "The highest power factor is sought among the dopings of 10¹⁷ to 10²¹ per cm³ that give the coefficient the carriers' own sign, and leave the Fermi level within 0.5 eV of the gap.", "Doping only moves the Fermi level in the static crystal's bands, which is crude at 10²¹ per cm³. Phonon drag and polarons are left out, and whether the crystal can be so doped or so heated isn't calculated.", "The remaining notes are on the crystal's structure and ground state.", "With spin–orbit coupling a gap in r²SCAN is usually too narrow, so it needn't be nearer the real one than the gap without."], "caution": "Some of these results are doubtful; see the notes after them.", "values": {"seebeck_coefficient_microvolt_per_K": null}, "structure": {"cell": {"a": 7.895, "b": 12.276, "c": 5.4}, "sites": [["Bi", "4c", 0, 0.093, 0.25], ["Mg", "8g", 0.1951, 0.4081, 0.25], ["As", "4c", 0, 0.6982, 0.25], ["O", "8e", 0.1696, 0, 0], ["O", "8f", 0, 0.3825, 0.0051], ["O", "8g", 0.1759, 0.7729, 0.25]], "relaxed_in": "r²SCAN", "starting_structure": "a calculated one from the Materials Project"}, "ground_state": {"method": "r²SCAN", "program": "dft", "energy_above_hull_meV_per_atom": 12, "magnetic_order": "none"}, "notes_on_the_results": {"notes": ["The fit to HSE06's levels misses by more than our check allows. So the figures are only a guide, and aren't counted as this crystal's values.", "The bands are r²SCAN's, corrected by a fit to HSE06's own levels at 62 k-points. Near the edges the fit misses a point that is left out of it by about 39 meV, on average.", "The bands have a gap of 4.45 eV, against a gap of 3.68 eV in r²SCAN with spin–orbit coupling.", "Within 0.3 eV of their bottom, the conduction bands have minima at the zone-boundary point k = (0.5, 0.5, 0) (one valley). Here k is in the reciprocal axes of the conventional cell. Near the valence band's top the fit misses one of HSE06's own levels by 125 meV. Valleys with a barrier of under 15 meV between them count as one.", "The values without an axis are for grains of all orientations side by side. It can conduct under 5% as well along b as it does at best, so the coefficient there is of little use.", "The remaining notes are on the crystal's structure and ground state.", "Without spin–orbit coupling, a wide gap in r²SCAN of an oxide of Bi is typically within about 10% of the measured edge of absorption."]}, "run_times": {"this_property": ["r²SCAN+SOC single point with band energies, 7 runs (20 atoms, 48 k-points): from 14 s (bands at 7 k-points) to 45 s (bands at 87 k-points) on 16 vCPUs (AMD EPYC), summing to 3.1 min.", "Gaussian-process model of a hybrid's correction to the bands, 5 runs: 1 to 3 s each on 4 vCPUs (Intel Xeon), summing to 10 s.", "HSE06+SOC single point with band energies, 9 runs (20 atoms, 3×3×3 k-mesh, bands at 6 k-points, light settings): 72 to 91 s each on 32 vCPUs (AMD EPYC), summing to 12 min.", "BoltzTraP2, band interpolation and Boltzmann transport (20 atoms, 13 bands, 257 irreducible k-points): 5 s on 4 vCPUs (Intel Xeon).", "BoltzTraP2, band interpolation and search for valleys (20 atoms, 13 bands, 257 irreducible k-points): 3 s on 4 vCPUs (Intel Xeon).", "Together these used 7.3 vCPU-hours."]}}